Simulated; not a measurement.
{"material": "amorphous Ga₀.₆P₀.₄O₁.₉ on GaN", "family": "amorphous insulators on GaN and silicon carbide", "design": {"channel": "GaN", "host": "Ga", "guest": "P", "share": 0.4, "nitrogen": 0}, "what": "one periodic stack of amorphous Ga₀.₆P₀.₄O₁.₉ and GaN(0001), with two interfaces", "formula": "Ga145H18N120O89P17", "method": "Quenched from the melt with the learned potential PET-MAD, and partly relaxed in r²SCAN with the channel's inner planes held. The barriers use this stack's line-up, HSE06 edges for the channel, and dielectric-dependent PBE0 edges for the vibrating glass. The channel is two mirrored halves, whose backs are capped with hydrogen and face each other across a gap.", "check_against_measurements": {"summary": "Barriers for holes were compared with 18 photoemission values from three groups, mostly of simple oxides on GaN. A change of insulator within one group's values was 0.63 eV off, against 1.03 eV for predicting no change, but among the metal oxides alone it was hardly better than predicting no change. Barriers for electrons failed the same check (1.6 eV off, no better than no change), and oxynitrides, the interface's own dipole and the other properties are unchecked.", "properties": {"barrier for holes": {"bar": "missed, with an error in a change of 0.63 eV, where 0.5 was allowed and predicting no change gives 1.03", "least_change_taken_as_resolved": "0.65 eV"}}, "failed": {"barrier for electrons": "an error in a change of 1.63 eV, against a bar of 0.50 and 1.60 for predicting no change"}}, "known_limit": "Against 12 measured cases on GaN and SiC, ten of this method's conduction edges were within about 0.8 eV, as often high as low. MgO's was about 3 eV too low, and that of an oxide of Al and Ti 1.5 eV too high. So a change in the barrier for electrons between insulators was no better than predicting none.", "caveats": ["By our own rule, a cell is partly crystallised if its cations' strongest Bragg peak is over half a perfect crystal's. Glassy ones have 0.15 to 0.4 of it, and some lie between.", "The hybrid's gaps of these glasses can miss those of real films by about 2 eV either way. Silica's is 9.9 eV against a measured 8.9 (Afanas'ev and Stesmans, 2000), and MgO's barriers on GaN are 2.3 eV for holes and 0.1 for electrons, against a measured 1.2 and 2.8 (Supardan and colleagues, 2019)."], "against_photoemission": "This very pair wasn't compared. In the check's Ga₂O₃ on GaN, the insulator's conduction edge over the channel's valence edge is 0.38 eV below one group's measured value, and the barrier for holes is within 0.1 eV of one group's measured value. This design may miss by another amount.", "quench_ps": 13.8, "partly_crystallised": false, "strongest_bragg_peak_of_the_cations": 0.194, "barriers_ev": {"electrons": 2.675, "holes": 1.403}, "r2scan_gap_at_one_k_point_ev": 1.76, "largest_force_left_ev_angstrom": 0.031, "structure_from_learned_potential": {"lattice_angstrom": [[9.567, 5.524, 0.0], [-9.567, 5.524, 0.0], [0.0, 0.0, 48.379]], "sites_fractional": [["Ga", 0.9975, 0.5027, 0.5799], ["Ga", 0.1641, 0.8364, 0.5821], ["Ga", 0.9983, 0.001, 0.5771], ["Ga", 0.1679, 0.3344, 0.5807], ["Ga", 0.3281, 0.6648, 0.58], ["Ga", 0.3356, 0.1804, 0.585], ["Ga", 0.4906, 0.4879, 0.5796], ["Ga", 0.6626, 0.8305, 0.5802], ["Ga", 0.4945, 0.9982, 0.5797], ["Ga", 0.6681, 0.3347, 0.5768], ["Ga", 0.8291, 0.6657, 0.5775], ["Ga", 0.8338, 0.1651, 0.5779], ["N", 0.1639, 0.6693, 0.5676], ["N", 0.3309, 0.0052, 0.5683], ["N", 0.168, 0.1685, 0.5672], ["N", 0.3294, 0.5007, 0.5666], ["N", 0.4948, 0.8314, 0.5671], ["N", 0.5014, 0.3284, 0.5651], ["N", 0.6579, 0.6604, 0.5672], ["N", 0.8298, 0.9964, 0.5655], ["N", 0.6659, 0.164, 0.5671], ["N", 0.8343, 0.5015, 0.5646], ["N", 0.9963, 0.8335, 0.5665], ["N", 0.0004, 0.3367, 0.5671], ["Ga", 0.1663, 0.6675, 0.5269], ["Ga", 0.3326, 0.0015, 0.5277], ["Ga", 0.1688, 0.1678, 0.5267], ["Ga", 0.3327, 0.5002, 0.5263], ["Ga", 0.499, 0.8329, 0.5265], ["Ga", 0.499, 0.3317, 0.5258], ["Ga", 0.6648, 0.6654, 0.5265], ["Ga", 0.8327, 0.999, 0.5256], ["Ga", 0.6661, 0.1658, 0.5261], ["Ga", 0.8339, 0.5001, 0.5252], ["Ga", 0.0004, 0.8333, 0.5261], ["Ga", 0.0009, 0.3346, 0.5265], ["N", 0.0, 0.5, 0.513], ["N", 0.1667, 0.8333, 0.513], ["N", 0.0, 0.0, 0.513], ["N", 0.1667, 0.3333, 0.513], ["N", 0.3333, 0.6667, 0.513], ["N", 0.3333, 0.1667, 0.513], ["N", 0.5, 0.5, 0.513], ["N", 0.6667, 0.8333, 0.513], ["N", 0.5, 0.0, 0.513], ["N", 0.6667, 0.3333, 0.513], ["N", 0.8333, 0.6667, 0.513], ["N", 0.8333, 0.1667, 0.513], ["Ga", 0.0, 0.5, 0.4726], ["Ga", 0.1667, 0.8333, 0.4726], ["Ga", 0.0, 0.0, 0.4726], ["Ga", 0.1667, 0.3333, 0.4726], ["Ga", 0.3333, 0.6667, 0.4726], ["Ga", 0.3333, 0.1667, 0.4726], ["Ga", 0.5, 0.5, 0.4726], ["Ga", 0.6667, 0.8333, 0.4726], ["Ga", 0.5, 0.0, 0.4726], ["Ga", 0.6667, 0.3333, 0.4726], ["Ga", 0.8333, 0.6667, 0.4726], ["Ga", 0.8333, 0.1667, 0.4726], ["N", 0.1667, 0.6667, 0.4594], ["N", 0.3333, 1.0, 0.4594], ["N", 0.1667, 0.1667, 0.4594], ["N", 0.3333, 0.5, 0.4594], ["N", 0.5, 0.8333, 0.4594], ["N", 0.5, 0.3333, 0.4594], ["N", 0.6667, 0.6667, 0.4594], ["N", 0.8333, 1.0, 0.4594], ["N", 0.6667, 0.1667, 0.4594], ["N", 0.8333, 0.5, 0.4594], ["N", 0.0, 0.8333, 0.4594], ["N", 1.0, 0.3333, 0.4594], ["Ga", 0.1667, 0.6667, 0.4189], ["Ga", 0.3333, 1.0, 0.4189], ["Ga", 0.1667, 0.1667, 0.4189], ["Ga", 0.3333, 0.5, 0.4189], ["Ga", 0.5, 0.8333, 0.4189], ["Ga", 0.5, 0.3333, 0.4189], ["Ga", 0.6667, 0.6667, 0.4189], ["Ga", 0.8333, 1.0, 0.4189], ["Ga", 0.6667, 0.1667, 0.4189], ["Ga", 0.8333, 0.5, 0.4189], ["Ga", 0.0, 0.8333, 0.4189], ["Ga", 1.0, 0.3333, 0.4189], ["N", 0.0, 0.5, 0.4057], ["N", 0.1667, 0.8333, 0.4057], ["N", 0.0, 0.0, 0.4057], ["N", 0.1667, 0.3333, 0.4057], ["N", 0.3333, 0.6667, 0.4057], ["N", 0.3333, 0.1667, 0.4057], ["N", 0.5, 0.5, 0.4057], ["N", 0.6667, 0.8333, 0.4057], ["N", 0.5, 0.0, 0.4057], ["N", 0.6667, 0.3333, 0.4057], ["N", 0.8333, 0.6667, 0.4057], ["N", 0.8333, 0.1667, 0.4057], ["Ga", 0.0, 0.5, 0.3652], ["Ga", 0.1667, 0.8333, 0.3652], ["Ga", 0.0, 0.0, 0.3652], ["Ga", 0.1667, 0.3333, 0.3652], ["Ga", 0.3333, 0.6667, 0.3652], ["Ga", 0.3333, 0.1667, 0.3652], ["Ga", 0.5, 0.5, 0.3652], ["Ga", 0.6667, 0.8333, 0.3652], ["Ga", 0.5, 0.0, 0.3652], ["Ga", 0.6667, 0.3333, 0.3652], ["Ga", 0.8333, 0.6667, 0.3652], ["Ga", 0.8333, 0.1667, 0.3652], ["N", 0.1667, 0.6667, 0.352], ["N", 0.3333, 1.0, 0.352], ["N", 0.1667, 0.1667, 0.352], ["N", 0.3333, 0.5, 0.352], ["N", 0.5, 0.8333, 0.352], ["N", 0.5, 0.3333, 0.352], ["N", 0.6667, 0.6667, 0.352], ["N", 0.8333, 1.0, 0.352], ["N", 0.6667, 0.1667, 0.352], ["N", 0.8333, 0.5, 0.352], ["N", 0.0, 0.8333, 0.352], ["N", 1.0, 0.3333, 0.352], ["H", 0.3333, 1.0, 0.3309], ["H", 0.1667, 0.1667, 0.3309], ["H", 0.3333, 0.5, 0.3309], ["H", 0.5, 0.8333, 0.3309], ["H", 0.6667, 0.6667, 0.3309], ["H", 0.6667, 0.1667, 0.3309], ["H", 0.8333, 0.5, 0.3309], ["H", 0.0, 0.8333, 0.3309], ["H", 1.0, 0.3333, 0.3309], ["Ga", 0.0162, 0.5038, 0.9966], ["Ga", 0.163, 0.8335, 0.9997], ["Ga", 0.0058, 0.002, 0.0026], ["Ga", 0.1696, 0.3327, 0.9996], ["Ga", 0.3225, 0.6552, 0.9955], ["Ga", 0.3425, 0.173, 0.9996], ["Ga", 0.5038, 0.5057, 0.0019], ["Ga", 0.6728, 0.8358, 0.0036], ["Ga", 0.5028, 0.9993, 0.0063], ["Ga", 0.6691, 0.3353, 0.997], ["Ga", 0.8374, 0.6683, 0.0023], ["Ga", 0.8353, 0.1665, 0.9995], ["N", 0.1719, 0.6737, 0.0128], ["N", 0.3346, 0.0006, 0.0121], ["N", 0.1741, 0.1683, 0.0138], ["N", 0.334, 0.5009, 0.0129], ["N", 0.5, 0.8302, 0.0131], ["N", 0.506, 0.3391, 0.013], ["N", 0.6715, 0.6684, 0.0151], ["N", 0.8376, 0.0032, 0.0138], ["N", 0.6695, 0.1684, 0.0129], ["N", 0.842, 0.4989, 0.0107], ["N", 0.0027, 0.8355, 0.0152], ["N", 0.0005, 0.3311, 0.0124], ["Ga", 0.1676, 0.6672, 0.053], ["Ga", 0.3315, 0.9998, 0.0539], ["Ga", 0.1682, 0.1678, 0.0538], ["Ga", 0.3329, 0.5006, 0.0533], ["Ga", 0.4986, 0.8307, 0.054], ["Ga", 0.5011, 0.3341, 0.0534], ["Ga", 0.6674, 0.6663, 0.0548], ["Ga", 0.8343, 0.0012, 0.0543], ["Ga", 0.6688, 0.1688, 0.0539], ["Ga", 0.8353, 0.4991, 0.0525], ["Ga", 0.0006, 0.8336, 0.0547], ["Ga", 0.0004, 0.3336, 0.053], ["N", 0.0, 0.5, 0.0669], ["N", 0.1667, 0.8333, 0.0669], ["N", 0.0, 0.0, 0.0669], ["N", 0.1667, 0.3333, 0.0669], ["N", 0.3333, 0.6667, 0.0669], ["N", 0.3333, 0.1667, 0.0669], ["N", 0.5, 0.5, 0.0669], ["N", 0.6667, 0.8333, 0.0669], ["N", 0.5, 0.0, 0.0669], ["N", 0.6667, 0.3333, 0.0669], ["N", 0.8333, 0.6667, 0.0669], ["N", 0.8333, 0.1667, 0.0669], ["Ga", 0.0, 0.5, 0.1074], ["Ga", 0.1667, 0.8333, 0.1074], ["Ga", 0.0, 0.0, 0.1074], ["Ga", 0.1667, 0.3333, 0.1074], ["Ga", 0.3333, 0.6667, 0.1074], ["Ga", 0.3333, 0.1667, 0.1074], ["Ga", 0.5, 0.5, 0.1074], ["Ga", 0.6667, 0.8333, 0.1074], ["Ga", 0.5, 0.0, 0.1074], ["Ga", 0.6667, 0.3333, 0.1074], ["Ga", 0.8333, 0.6667, 0.1074], ["Ga", 0.8333, 0.1667, 0.1074], ["N", 0.1667, 0.6667, 0.1206], ["N", 0.3333, 1.0, 0.1206], ["N", 0.1667, 0.1667, 0.1206], ["N", 0.3333, 0.5, 0.1206], ["N", 0.5, 0.8333, 0.1206], ["N", 0.5, 0.3333, 0.1206], ["N", 0.6667, 0.6667, 0.1206], ["N", 0.8333, 1.0, 0.1206], ["N", 0.6667, 0.1667, 0.1206], ["N", 0.8333, 0.5, 0.1206], ["N", 0.0, 0.8333, 0.1206], ["N", 1.0, 0.3333, 0.1206], ["Ga", 0.1667, 0.6667, 0.1611], ["Ga", 0.3333, 1.0, 0.1611], ["Ga", 0.1667, 0.1667, 0.1611], ["Ga", 0.3333, 0.5, 0.1611], ["Ga", 0.5, 0.8333, 0.1611], ["Ga", 0.5, 0.3333, 0.1611], ["Ga", 0.6667, 0.6667, 0.1611], ["Ga", 0.8333, 1.0, 0.1611], ["Ga", 0.6667, 0.1667, 0.1611], ["Ga", 0.8333, 0.5, 0.1611], ["Ga", 0.0, 0.8333, 0.1611], ["Ga", 1.0, 0.3333, 0.1611], ["N", 0.0, 0.5, 0.1743], ["N", 0.1667, 0.8333, 0.1743], ["N", 0.0, 0.0, 0.1743], ["N", 0.1667, 0.3333, 0.1743], ["N", 0.3333, 0.6667, 0.1743], ["N", 0.3333, 0.1667, 0.1743], ["N", 0.5, 0.5, 0.1743], ["N", 0.6667, 0.8333, 0.1743], ["N", 0.5, 0.0, 0.1743], ["N", 0.6667, 0.3333, 0.1743], ["N", 0.8333, 0.6667, 0.1743], ["N", 0.8333, 0.1667, 0.1743], ["Ga", 0.0, 0.5, 0.2147], ["Ga", 0.1667, 0.8333, 0.2147], ["Ga", 0.0, 0.0, 0.2147], ["Ga", 0.1667, 0.3333, 0.2147], ["Ga", 0.3333, 0.6667, 0.2147], ["Ga", 0.3333, 0.1667, 0.2147], ["Ga", 0.5, 0.5, 0.2147], ["Ga", 0.6667, 0.8333, 0.2147], ["Ga", 0.5, 0.0, 0.2147], ["Ga", 0.6667, 0.3333, 0.2147], ["Ga", 0.8333, 0.6667, 0.2147], ["Ga", 0.8333, 0.1667, 0.2147], ["N", 0.1667, 0.6667, 0.228], ["N", 0.3333, 1.0, 0.228], ["N", 0.1667, 0.1667, 0.228], ["N", 0.3333, 0.5, 0.228], ["N", 0.5, 0.8333, 0.228], ["N", 0.5, 0.3333, 0.228], ["N", 0.6667, 0.6667, 0.228], ["N", 0.8333, 1.0, 0.228], ["N", 0.6667, 0.1667, 0.228], ["N", 0.8333, 0.5, 0.228], ["N", 0.0, 0.8333, 0.228], ["N", 1.0, 0.3333, 0.228], ["H", 0.3333, 1.0, 0.249], ["H", 0.1667, 0.1667, 0.249], ["H", 0.3333, 0.5, 0.249], ["H", 0.5, 0.8333, 0.249], ["H", 0.6667, 0.6667, 0.249], ["H", 0.6667, 0.1667, 0.249], ["H", 0.8333, 0.5, 0.249], ["H", 0.0, 0.8333, 0.249], ["H", 1.0, 0.3333, 0.249], ["O", 0.3054, 0.1141, 0.6238], ["Ga", 0.5324, 0.1116, 0.8041], ["P", 0.8172, 0.5015, 0.6253], ["O", 0.9288, 0.1, 0.7168], ["O", 0.5514, 0.023, 0.8592], ["O", 0.6252, 0.8285, 0.859], ["O", 0.141, 0.0018, 0.7078], ["P", 0.9827, 0.7241, 0.9464], ["O", 0.2204, 0.5503, 0.6672], ["O", 0.5035, 0.6742, 0.819], ["O", 0.815, 0.2606, 0.6832], ["O", 0.9665, 0.5851, 0.9414], ["O", 0.5147, 0.4118, 0.9153], ["O", 0.7706, 0.9467, 0.8119], ["O", 0.8688, 0.6006, 0.8473], ["O", 0.305, 0.0053, 0.6727], ["P", 0.5936, 0.8434, 0.7474], ["Ga", 0.4671, 0.5324, 0.9033], ["O", 0.4694, 0.1372, 0.909], ["Ga", 0.2251, 0.2862, 0.8874], ["O", 0.8053, 0.5066, 0.6578], ["Ga", 0.3637, 0.8925, 0.8474], ["P", 0.0035, 0.1586, 0.7452], ["O", 0.8537, 0.1431, 0.6158], ["O", 0.2688, 0.4393, 0.9105], ["O", 0.6726, 0.3156, 0.8664], ["O", 0.4951, 0.988, 0.6186], ["Ga", 0.5873, 0.9057, 0.6378], ["O", 0.7006, 0.3241, 0.7482], ["Ga", 0.1785, 0.1433, 0.9469], ["O", 0.8953, 0.835, 0.7151], ["O", 0.0765, 0.3869, 0.7027], ["O", 0.379, 0.1906, 0.7123], ["O", 0.997, 0.8883, 0.666], ["Ga", 0.6162, 0.1536, 0.8868], ["Ga", 0.7111, 0.7044, 0.7205], ["O", 0.5924, 0.1849, 0.6588], ["O", 0.845, 0.1367, 0.8606], ["Ga", 0.6938, 0.0051, 0.84], ["O", 0.3615, 0.7249, 0.8536], ["O", 0.4288, 0.7783, 0.6571], ["O", 0.4314, 0.5577, 0.6471], ["Ga", 0.8692, 0.8891, 0.9412], ["O", 0.0143, 0.0126, 0.9643], ["O", 0.9908, 0.2234, 0.8163], ["O", 0.9611, 0.0423, 0.7666], ["Ga", 0.6168, 0.1324, 0.7424], ["O", 0.6606, 0.8281, 0.6172], ["O", 0.8561, 0.713, 0.9652], ["P", 0.6767, 0.4858, 0.6763], ["O", 0.951, 0.4995, 0.6183], ["O", 0.563, 0.7027, 0.9214], ["O", 0.6438, 0.3073, 0.9608], ["O", 0.9832, 0.2832, 0.9226], ["Ga", 0.4253, 0.0713, 0.6421], ["O", 0.389, 0.3634, 0.6082], ["Ga", 0.5175, 0.3224, 0.8474], ["O", 0.6983, 0.4116, 0.7018], ["O", 0.6828, 0.005, 0.7512], ["P", 0.3007, 0.0345, 0.7044], ["O", 0.3942, 0.9168, 0.8097], ["P", 0.7633, 0.462, 0.7327], ["P", 0.8441, 0.1512, 0.9301], ["Ga", 0.9511, 0.2177, 0.6892], ["O", 0.4235, 0.7189, 0.9614], ["O", 0.5867, 0.0946, 0.7059], ["O", 0.8201, 0.1474, 0.9616], ["P", 0.9786, 0.2514, 0.8464], ["O", 0.3452, 0.1705, 0.961], ["O", 0.9741, 0.137, 0.6587], ["Ga", 0.3087, 0.0847, 0.8874], ["O", 0.3588, 0.2572, 0.8697], ["O", 0.4533, 0.1947, 0.8212], ["O", 0.7632, 0.4375, 0.8102], ["O", 0.4556, 0.5722, 0.8674], ["Ga", 0.3434, 0.8761, 0.7711], ["O", 0.1627, 0.239, 0.7387], ["Ga", 0.2736, 0.283, 0.7074], ["O", 0.1627, 0.7589, 0.7648], ["P", 0.2196, 0.5149, 0.6996], ["O", 0.1355, 0.8289, 0.6189], ["O", 0.2444, 0.2573, 0.6704], ["O", 0.4761, 0.0706, 0.767], ["P", 0.0145, 0.86, 0.6962], ["O", 0.7079, 0.1351, 0.8094], ["O", 0.8163, 0.6327, 0.6155], ["Ga", 0.109, 0.691, 0.731], ["O", 0.524, 0.5601, 0.9646], ["Ga", 0.6776, 0.7644, 0.8021], ["O", 0.1232, 0.8235, 0.9621], ["O", 0.3202, 0.9371, 0.7224], ["Ga", 0.5102, 0.2766, 0.9363], ["O", 0.8496, 0.0192, 0.9213], ["O", 0.6931, 0.6239, 0.6849], ["O", 0.5423, 0.392, 0.662], ["Ga", 0.3736, 0.3673, 0.6457], ["O", 0.6599, 0.7706, 0.7643], ["O", 0.445, 0.794, 0.7565], ["P", 0.6672, 0.1378, 0.6788], ["O", 0.2544, 0.928, 0.8692], ["O", 0.2282, 0.6339, 0.7161], ["Ga", 0.1461, 0.4151, 0.9395], ["Ga", 0.1253, 0.9628, 0.6374], ["O", 0.1062, 0.2663, 0.8612], ["O", 0.1153, 0.294, 0.6187], ["Ga", 0.858, 0.1127, 0.7895], ["P", 0.7588, 0.5632, 0.824], ["O", 0.7027, 0.5556, 0.7412], ["O", 0.6803, 0.0156, 0.6673], ["O", 0.9628, 0.81, 0.9229], ["O", 0.7245, 0.1528, 0.9152], ["O", 0.0562, 0.7487, 0.6988], ["P", 0.988, 0.1565, 0.628], ["O", 0.6861, 0.825, 0.9635], ["O", 0.01, 0.0313, 0.6173], ["O", 0.606, 0.7922, 0.7182], ["O", 0.9451, 0.2469, 0.7588], ["O", 0.1876, 0.1296, 0.9095], ["P", 0.5439, 0.697, 0.9524], ["P", 0.3461, 0.6301, 0.6462], ["O", 0.9807, 0.3921, 0.8505], ["O", 0.1505, 0.5194, 0.9696], ["O", 0.3349, 0.4815, 0.7067], ["O", 0.9199, 0.5353, 0.7328], ["O", 0.7867, 0.6841, 0.805], ["O", 0.2825, 0.6229, 0.6177], ["P", 0.4867, 0.7017, 0.8498], ["Ga", 0.8336, 0.4135, 0.8449], ["O", 0.1834, 0.3005, 0.9622], ["O", 0.6881, 0.3675, 0.6151], ["O", 0.6112, 0.506, 0.8368]]}, "structure_after_r2scan": {"lattice_angstrom": [[9.567, 5.524, 0.0], [-9.567, 5.524, 0.0], [0.0, 0.0, 48.379]], "sites_fractional": [["Ga", 0.9965, 0.5014, 0.5802], ["Ga", 0.1637, 0.8363, 0.5824], ["Ga", 0.9982, 0.9998, 0.5779], ["Ga", 0.1681, 0.3337, 0.5811], ["Ga", 0.3276, 0.6638, 0.5802], ["Ga", 0.335, 0.1789, 0.5848], ["Ga", 0.4899, 0.4879, 0.58], ["Ga", 0.6623, 0.83, 0.58], ["Ga", 0.4942, 0.9979, 0.5797], ["Ga", 0.6674, 0.3335, 0.577], ["Ga", 0.8282, 0.6643, 0.5781], ["Ga", 0.8337, 0.1642, 0.5782], ["N", 0.163, 0.6684, 0.5679], ["N", 0.3305, 0.004, 0.5681], ["N", 0.1674, 0.1677, 0.5673], ["N", 0.3287, 0.5, 0.5665], ["N", 0.494, 0.8307, 0.567], ["N", 0.5008, 0.3283, 0.5654], ["N", 0.6577, 0.6596, 0.5673], ["N", 0.8305, 0.996, 0.5656], ["N", 0.6661, 0.1636, 0.5671], ["N", 0.8337, 0.5006, 0.5648], ["N", 0.9952, 0.8323, 0.5668], ["N", 0.0, 0.3359, 0.5673], ["Ga", 0.1662, 0.6675, 0.5271], ["Ga", 0.3325, 0.0013, 0.5277], ["Ga", 0.1686, 0.1677, 0.5269], ["Ga", 0.3325, 0.5, 0.5264], ["Ga", 0.4988, 0.8328, 0.5266], ["Ga", 0.499, 0.3317, 0.526], ["Ga", 0.6648, 0.6652, 0.5266], ["Ga", 0.8329, 0.999, 0.5258], ["Ga", 0.6662, 0.1658, 0.5262], ["Ga", 0.8339, 0.5002, 0.5254], ["Ga", 0.0001, 0.8333, 0.5264], ["Ga", 0.0009, 0.3346, 0.5267], ["N", 0.0, 0.5, 0.513], ["N", 0.1667, 0.8333, 0.513], ["N", 0.0, 0.0, 0.513], ["N", 0.1667, 0.3333, 0.513], ["N", 0.3333, 0.6667, 0.513], ["N", 0.3333, 0.1667, 0.513], ["N", 0.5, 0.5, 0.513], ["N", 0.6667, 0.8333, 0.513], ["N", 0.5, 0.0, 0.513], ["N", 0.6667, 0.3333, 0.513], ["N", 0.8333, 0.6667, 0.513], ["N", 0.8333, 0.1667, 0.513], ["Ga", 0.0, 0.5, 0.4726], ["Ga", 0.1667, 0.8333, 0.4726], ["Ga", 0.0, 0.0, 0.4726], ["Ga", 0.1667, 0.3333, 0.4726], ["Ga", 0.3333, 0.6667, 0.4726], ["Ga", 0.3333, 0.1667, 0.4726], ["Ga", 0.5, 0.5, 0.4726], ["Ga", 0.6667, 0.8333, 0.4726], ["Ga", 0.5, 0.0, 0.4726], ["Ga", 0.6667, 0.3333, 0.4726], ["Ga", 0.8333, 0.6667, 0.4726], ["Ga", 0.8333, 0.1667, 0.4726], ["N", 0.1667, 0.6667, 0.4594], ["N", 0.3333, 1.0, 0.4594], ["N", 0.1667, 0.1667, 0.4594], ["N", 0.3333, 0.5, 0.4594], ["N", 0.5, 0.8333, 0.4594], ["N", 0.5, 0.3333, 0.4594], ["N", 0.6667, 0.6667, 0.4594], ["N", 0.8333, 1.0, 0.4594], ["N", 0.6667, 0.1667, 0.4594], ["N", 0.8333, 0.5, 0.4594], ["N", 0.0, 0.8333, 0.4594], ["N", 1.0, 0.3333, 0.4594], ["Ga", 0.1667, 0.6667, 0.4189], ["Ga", 0.3333, 1.0, 0.4189], ["Ga", 0.1667, 0.1667, 0.4189], ["Ga", 0.3333, 0.5, 0.4189], ["Ga", 0.5, 0.8333, 0.4189], ["Ga", 0.5, 0.3333, 0.4189], ["Ga", 0.6667, 0.6667, 0.4189], ["Ga", 0.8333, 1.0, 0.4189], ["Ga", 0.6667, 0.1667, 0.4189], ["Ga", 0.8333, 0.5, 0.4189], ["Ga", 0.0, 0.8333, 0.4189], ["Ga", 1.0, 0.3333, 0.4189], ["N", 0.0, 0.5, 0.4057], ["N", 0.1667, 0.8333, 0.4057], ["N", 0.0, 0.0, 0.4057], ["N", 0.1667, 0.3333, 0.4057], ["N", 0.3333, 0.6667, 0.4057], ["N", 0.3333, 0.1667, 0.4057], ["N", 0.5, 0.5, 0.4057], ["N", 0.6667, 0.8333, 0.4057], ["N", 0.5, 0.0, 0.4057], ["N", 0.6667, 0.3333, 0.4057], ["N", 0.8333, 0.6667, 0.4057], ["N", 0.8333, 0.1667, 0.4057], ["Ga", 0.0, 0.5, 0.3652], ["Ga", 0.1667, 0.8333, 0.3652], ["Ga", 0.0, 0.0, 0.3652], ["Ga", 0.1667, 0.3333, 0.3652], ["Ga", 0.3333, 0.6667, 0.3652], ["Ga", 0.3333, 0.1667, 0.3652], ["Ga", 0.5, 0.5, 0.3652], ["Ga", 0.6667, 0.8333, 0.3652], ["Ga", 0.5, 0.0, 0.3652], ["Ga", 0.6667, 0.3333, 0.3652], ["Ga", 0.8333, 0.6667, 0.3652], ["Ga", 0.8333, 0.1667, 0.3652], ["N", 0.1667, 0.6667, 0.352], ["N", 0.3333, 1.0, 0.352], ["N", 0.1667, 0.1667, 0.352], ["N", 0.3333, 0.5, 0.352], ["N", 0.5, 0.8333, 0.352], ["N", 0.5, 0.3333, 0.352], ["N", 0.6667, 0.6667, 0.352], ["N", 0.8333, 1.0, 0.352], ["N", 0.6667, 0.1667, 0.352], ["N", 0.8333, 0.5, 0.352], ["N", 0.0, 0.8333, 0.352], ["N", 1.0, 0.3333, 0.352], ["H", 0.3333, 1.0, 0.3309], ["H", 0.1667, 0.1667, 0.3309], ["H", 0.3333, 0.5, 0.3309], ["H", 0.5, 0.8333, 0.3309], ["H", 0.6667, 0.6667, 0.3309], ["H", 0.6667, 0.1667, 0.3309], ["H", 0.8333, 0.5, 0.3309], ["H", 0.0, 0.8333, 0.3309], ["H", 1.0, 0.3333, 0.3309], ["Ga", 0.0124, 0.5084, 0.9925], ["Ga", 0.1644, 0.8343, 0.0006], ["Ga", 0.005, 0.0013, 0.0022], ["Ga", 0.167, 0.3339, 0.9988], ["Ga", 0.3209, 0.6529, 0.995], ["Ga", 0.3412, 0.1729, 0.9996], ["Ga", 0.5019, 0.5054, 0.002], ["Ga", 0.6719, 0.8362, 0.003], ["Ga", 0.5027, 0.9994, 0.0058], ["Ga", 0.6688, 0.3346, 0.9975], ["Ga", 0.8345, 0.6674, 0.0045], ["Ga", 0.8352, 0.1666, 0.9995], ["N", 0.1695, 0.6709, 0.0119], ["N", 0.335, 0.0014, 0.0125], ["N", 0.1725, 0.1683, 0.0136], ["N", 0.3324, 0.5, 0.0131], ["N", 0.4998, 0.8306, 0.013], ["N", 0.5048, 0.3389, 0.0129], ["N", 0.6686, 0.6689, 0.0154], ["N", 0.8374, 0.0023, 0.0138], ["N", 0.6696, 0.1674, 0.0132], ["N", 0.839, 0.4986, 0.0114], ["N", 0.0032, 0.8361, 0.0157], ["N", 0.9988, 0.3342, 0.0115], ["Ga", 0.1666, 0.6657, 0.0524], ["Ga", 0.3318, 1.0, 0.054], ["Ga", 0.1679, 0.1679, 0.0536], ["Ga", 0.3323, 0.5003, 0.0532], ["Ga", 0.4987, 0.8308, 0.0538], ["Ga", 0.501, 0.3342, 0.0534], ["Ga", 0.6666, 0.6665, 0.055], ["Ga", 0.8343, 0.0011, 0.0541], ["Ga", 0.6688, 0.1684, 0.0539], ["Ga", 0.8353, 0.4982, 0.0524], ["Ga", 0.0009, 0.8342, 0.0549], ["Ga", 0.0003, 0.3347, 0.0522], ["N", 0.0, 0.5, 0.0669], ["N", 0.1667, 0.8333, 0.0669], ["N", 0.0, 0.0, 0.0669], ["N", 0.1667, 0.3333, 0.0669], ["N", 0.3333, 0.6667, 0.0669], ["N", 0.3333, 0.1667, 0.0669], ["N", 0.5, 0.5, 0.0669], ["N", 0.6667, 0.8333, 0.0669], ["N", 0.5, 0.0, 0.0669], ["N", 0.6667, 0.3333, 0.0669], ["N", 0.8333, 0.6667, 0.0669], ["N", 0.8333, 0.1667, 0.0669], ["Ga", 0.0, 0.5, 0.1074], ["Ga", 0.1667, 0.8333, 0.1074], ["Ga", 0.0, 0.0, 0.1074], ["Ga", 0.1667, 0.3333, 0.1074], ["Ga", 0.3333, 0.6667, 0.1074], ["Ga", 0.3333, 0.1667, 0.1074], ["Ga", 0.5, 0.5, 0.1074], ["Ga", 0.6667, 0.8333, 0.1074], ["Ga", 0.5, 0.0, 0.1074], ["Ga", 0.6667, 0.3333, 0.1074], ["Ga", 0.8333, 0.6667, 0.1074], ["Ga", 0.8333, 0.1667, 0.1074], ["N", 0.1667, 0.6667, 0.1206], ["N", 0.3333, 1.0, 0.1206], ["N", 0.1667, 0.1667, 0.1206], ["N", 0.3333, 0.5, 0.1206], ["N", 0.5, 0.8333, 0.1206], ["N", 0.5, 0.3333, 0.1206], ["N", 0.6667, 0.6667, 0.1206], ["N", 0.8333, 1.0, 0.1206], ["N", 0.6667, 0.1667, 0.1206], ["N", 0.8333, 0.5, 0.1206], ["N", 0.0, 0.8333, 0.1206], ["N", 1.0, 0.3333, 0.1206], ["Ga", 0.1667, 0.6667, 0.1611], ["Ga", 0.3333, 1.0, 0.1611], ["Ga", 0.1667, 0.1667, 0.1611], ["Ga", 0.3333, 0.5, 0.1611], ["Ga", 0.5, 0.8333, 0.1611], ["Ga", 0.5, 0.3333, 0.1611], ["Ga", 0.6667, 0.6667, 0.1611], ["Ga", 0.8333, 1.0, 0.1611], ["Ga", 0.6667, 0.1667, 0.1611], ["Ga", 0.8333, 0.5, 0.1611], ["Ga", 0.0, 0.8333, 0.1611], ["Ga", 1.0, 0.3333, 0.1611], ["N", 0.0, 0.5, 0.1743], ["N", 0.1667, 0.8333, 0.1743], ["N", 0.0, 0.0, 0.1743], ["N", 0.1667, 0.3333, 0.1743], ["N", 0.3333, 0.6667, 0.1743], ["N", 0.3333, 0.1667, 0.1743], ["N", 0.5, 0.5, 0.1743], ["N", 0.6667, 0.8333, 0.1743], ["N", 0.5, 0.0, 0.1743], ["N", 0.6667, 0.3333, 0.1743], ["N", 0.8333, 0.6667, 0.1743], ["N", 0.8333, 0.1667, 0.1743], ["Ga", 0.0, 0.5, 0.2147], ["Ga", 0.1667, 0.8333, 0.2147], ["Ga", 0.0, 0.0, 0.2147], ["Ga", 0.1667, 0.3333, 0.2147], ["Ga", 0.3333, 0.6667, 0.2147], ["Ga", 0.3333, 0.1667, 0.2147], ["Ga", 0.5, 0.5, 0.2147], ["Ga", 0.6667, 0.8333, 0.2147], ["Ga", 0.5, 0.0, 0.2147], ["Ga", 0.6667, 0.3333, 0.2147], ["Ga", 0.8333, 0.6667, 0.2147], ["Ga", 0.8333, 0.1667, 0.2147], ["N", 0.1667, 0.6667, 0.228], ["N", 0.3333, 1.0, 0.228], ["N", 0.1667, 0.1667, 0.228], ["N", 0.3333, 0.5, 0.228], ["N", 0.5, 0.8333, 0.228], ["N", 0.5, 0.3333, 0.228], ["N", 0.6667, 0.6667, 0.228], ["N", 0.8333, 1.0, 0.228], ["N", 0.6667, 0.1667, 0.228], ["N", 0.8333, 0.5, 0.228], ["N", 0.0, 0.8333, 0.228], ["N", 1.0, 0.3333, 0.228], ["H", 0.3333, 1.0, 0.249], ["H", 0.1667, 0.1667, 0.249], ["H", 0.3333, 0.5, 0.249], ["H", 0.5, 0.8333, 0.249], ["H", 0.6667, 0.6667, 0.249], ["H", 0.6667, 0.1667, 0.249], ["H", 0.8333, 0.5, 0.249], ["H", 0.0, 0.8333, 0.249], ["H", 1.0, 0.3333, 0.249], ["O", 0.3075, 0.1144, 0.623], ["Ga", 0.5241, 0.0943, 0.8054], ["P", 0.8136, 0.4957, 0.6258], ["O", 0.9221, 0.0979, 0.7177], ["O", 0.5493, 0.0131, 0.8601], ["O", 0.6291, 0.8232, 0.8615], ["O", 0.1353, 0.9972, 0.7086], ["P", 0.9778, 0.714, 0.9507], ["O", 0.2206, 0.5521, 0.6674], ["O", 0.5137, 0.6737, 0.8208], ["O", 0.8149, 0.2587, 0.6821], ["O", 0.958, 0.5691, 0.954], ["O", 0.5341, 0.4145, 0.9175], ["O", 0.7868, 0.9447, 0.8148], ["O", 0.8659, 0.6006, 0.854], ["O", 0.2912, 0.0076, 0.6711], ["P", 0.5898, 0.83, 0.7507], ["Ga", 0.4711, 0.5203, 0.904], ["O", 0.4695, 0.1273, 0.9101], ["Ga", 0.2235, 0.2742, 0.8868], ["O", 0.8018, 0.5, 0.6584], ["Ga", 0.3622, 0.8792, 0.8493], ["P", 0.998, 0.1559, 0.7459], ["O", 0.8526, 0.1387, 0.6159], ["O", 0.2716, 0.4259, 0.9104], ["O", 0.6767, 0.3081, 0.8692], ["O", 0.4981, 0.992, 0.6184], ["Ga", 0.588, 0.9072, 0.6376], ["O", 0.691, 0.3127, 0.7491], ["Ga", 0.1788, 0.1344, 0.9468], ["O", 0.8889, 0.8332, 0.7156], ["O", 0.0749, 0.3856, 0.7024], ["O", 0.373, 0.1902, 0.7115], ["O", 0.9925, 0.8827, 0.6667], ["Ga", 0.6168, 0.1415, 0.8879], ["Ga", 0.7087, 0.6954, 0.7217], ["O", 0.5836, 0.1756, 0.6615], ["O", 0.8393, 0.1366, 0.862], ["Ga", 0.6947, 0.9965, 0.8411], ["O", 0.3648, 0.7143, 0.8555], ["O", 0.427, 0.7815, 0.6566], ["O", 0.4338, 0.5614, 0.6481], ["Ga", 0.8684, 0.876, 0.9411], ["O", 0.0147, 0.0018, 0.9638], ["O", 0.981, 0.2349, 0.8175], ["O", 0.9595, 0.0399, 0.7673], ["Ga", 0.6115, 0.1191, 0.7444], ["O", 0.6563, 0.8251, 0.6169], ["O", 0.853, 0.7149, 0.9674], ["P", 0.6735, 0.4783, 0.6772], ["O", 0.9483, 0.4962, 0.6185], ["O", 0.5567, 0.6948, 0.9212], ["O", 0.6441, 0.2938, 0.9617], ["O", 0.9825, 0.2743, 0.9222], ["Ga", 0.4247, 0.0718, 0.6421], ["O", 0.3882, 0.3669, 0.6086], ["Ga", 0.5244, 0.3147, 0.849], ["O", 0.6933, 0.4018, 0.7025], ["O", 0.6765, 0.9919, 0.754], ["P", 0.2951, 0.0344, 0.7037], ["O", 0.3843, 0.9014, 0.8115], ["P", 0.7581, 0.4502, 0.7336], ["P", 0.8463, 0.14, 0.9304], ["Ga", 0.9493, 0.2152, 0.6896], ["O", 0.424, 0.7238, 0.9612], ["O", 0.5984, 0.0882, 0.7079], ["O", 0.8266, 0.1365, 0.9619], ["P", 0.9765, 0.2492, 0.8484], ["O", 0.3461, 0.1652, 0.9611], ["O", 0.9734, 0.1353, 0.6591], ["Ga", 0.3098, 0.0755, 0.8883], ["O", 0.3647, 0.2519, 0.8714], ["O", 0.4565, 0.1857, 0.8233], ["O", 0.7908, 0.4437, 0.8154], ["O", 0.462, 0.5635, 0.8683], ["Ga", 0.337, 0.8603, 0.7733], ["O", 0.1565, 0.2379, 0.7387], ["Ga", 0.2682, 0.2832, 0.7074], ["O", 0.1581, 0.7573, 0.7642], ["P", 0.2176, 0.5141, 0.6998], ["O", 0.1353, 0.8307, 0.6191], ["O", 0.242, 0.2596, 0.6703], ["O", 0.4669, 0.0554, 0.7683], ["P", 0.0082, 0.8555, 0.6971], ["O", 0.6969, 0.1113, 0.8096], ["O", 0.8104, 0.6254, 0.6158], ["Ga", 0.0983, 0.6789, 0.7315], ["O", 0.5152, 0.557, 0.9648], ["Ga", 0.6909, 0.7625, 0.8049], ["O", 0.1234, 0.8214, 0.9628], ["O", 0.3263, 0.94, 0.7196], ["Ga", 0.513, 0.2677, 0.9369], ["O", 0.855, 0.0098, 0.9211], ["O", 0.6913, 0.6164, 0.6862], ["O", 0.5401, 0.3877, 0.6622], ["Ga", 0.374, 0.3706, 0.6461], ["O", 0.6605, 0.7622, 0.7676], ["O", 0.4404, 0.7789, 0.7595], ["P", 0.6677, 0.1323, 0.6799], ["O", 0.2527, 0.9164, 0.8709], ["O", 0.2246, 0.6324, 0.7163], ["Ga", 0.1489, 0.4041, 0.9389], ["Ga", 0.1294, 0.9626, 0.6395], ["O", 0.0994, 0.2418, 0.8608], ["O", 0.1132, 0.2919, 0.6188], ["Ga", 0.8561, 0.1065, 0.7909], ["P", 0.7692, 0.5611, 0.8281], ["O", 0.7042, 0.5489, 0.7422], ["O", 0.6807, 0.012, 0.6674], ["O", 0.9538, 0.7776, 0.924], ["O", 0.7222, 0.1371, 0.9166], ["O", 0.0471, 0.7423, 0.7], ["P", 0.9873, 0.1538, 0.6284], ["O", 0.6844, 0.8206, 0.963], ["O", 0.0112, 0.0299, 0.6178], ["O", 0.6001, 0.7784, 0.7214], ["O", 0.9378, 0.2414, 0.76], ["O", 0.1853, 0.1179, 0.9095], ["P", 0.5396, 0.695, 0.9522], ["P", 0.3466, 0.6317, 0.6466], ["O", 0.9921, 0.393, 0.8567], ["O", 0.1574, 0.5106, 0.9689], ["O", 0.3331, 0.4816, 0.707], ["O", 0.9146, 0.5188, 0.7331], ["O", 0.8003, 0.6826, 0.809], ["O", 0.2835, 0.6206, 0.6179], ["P", 0.4928, 0.6955, 0.8517], ["Ga", 0.8472, 0.4209, 0.8516], ["O", 0.1807, 0.2893, 0.962], ["O", 0.6858, 0.3607, 0.6155], ["O", 0.6152, 0.4961, 0.8374]]}, "definitions": "The barrier for holes is the channel's valence edge less the insulator's, and that for electrons is the insulator's conduction edge less the channel's. By our own rule, the glass's valence edge passes over one filled level for every 20 anions, which in oxides usually puts it 0.2 to 0.7 eV under the highest, and with nitrogen can put it further. Its conduction edge passes over up to as many empty levels that are spread over fewer than ten atoms.", "run_times": ["r²SCAN and HSE06 on the channel's crystal (4 atoms): 11 s on 16 vCPUs (Intel Xeon).", "melt, quench and vibrations of the glass with PET-MAD, 6 runs (116 atoms): 2,805 to 2,894 s each on 4 vCPUs (AMD EPYC).", "r²SCAN relaxation of the glass in the DFT code, 6 runs (116 atoms): 297 to 916 s each on 16 vCPUs (AMD EPYC, Intel Xeon).", "levels of the glass in the DFT code, once with HSE06 and twice with dielectric-dependent PBE0, 6 runs (116 atoms): 390 to 702 s each on 16 vCPUs (AMD EPYC, Intel Xeon).", "melt and quench of the insulator on the channel with PET-MAD, 10 runs (299 atoms): 744 to 16,511 s each on 16 vCPUs (AMD EPYC, Intel Xeon).", "r²SCAN relaxation of the stack in the DFT code, 10 runs (389 atoms): 490 to 1,019 s each on 16 vCPUs (AMD EPYC, Intel Xeon)."]}